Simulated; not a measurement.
{"material": "Ru(0001) on VC(001) (rock salt structure)", "family": "metal films on conducting carbides and nitrides", "design": {"metal": "Ru(0001)", "substrate": "VC(001)"}, "interface": "Ru(0001) on VC(001) (rock salt structure)", "metal_structure": "hcp", "model": "A clean film on a clean face, at 0 K. It is strained to a common cell with at least six of its atoms to a layer, and never to a smaller one or a multiple of that, even where the two lattices match, so it usually meets the face at many different sites. The work of adhesion is the work to part them, or twice the metal's surface energy if that is less. The contact angle follows from it by the Young–Dupré equation.", "method": "r²SCAN+rVV10 with PAW at 450 eV, in the DFT code. The learned potential PET-MAD searched for the face's reconstruction and the film's placing, and DFT relaxed the lowest that it found, with the ceramic's lower half held and the film's outer layers rigid. There is no dipole correction. Each material's crystal and surface energy, and an insulator's band edges, were calculated once beforehand, and aren't among this design's timed runs.", "check_against_measurements": {"summary": "The work of adhesion was compared with published wetting, mostly read at second hand (Samsonov 1980, Xiao 1996, Nicholas 1998, Frage 2002, and others). Nearly all is of liquid drops, whose works were divided by 0.78, the median ratio of the liquids' measured tensions to the calculated surface energies. Only six pairs on these crystals were scored, too few for a verdict. Changes between Ag, Cu, Co and Ni on TiN were 0.89 J/m² off, against 1.68 for predicting none. The one change of substrate was 2.7 J/m² off, against a single doubtful angle for Co on ZrN, so the least change is supported only for a change of metal. On TiN and TiC, Ag, Cu, Co and Sn came out 0.5 to 1.2 J/m² too high. Pairs that reacted in the laboratory or were disputed were left out, though some are allowed here, such as Co on TiC. The angle was not scored, and the height is unchecked. Those six are all on the rock salt structure. Two that were found later, Cu on Mo₂C and Ag on Ti₂SnC, were missed by 0.1 and 0.2 J/m². The second was calculated to wet fully, so its value is just twice silver's surface energy. The other structures are unchecked, as are films of Sb, Bi and compounds.", "properties": {"work of adhesion": {"bar": "missed, with an error in a change of 1.30 J/m² where at most 0.45 was allowed, on 4 independent changes where 8 were needed", "least_change_taken_as_resolved": "1.5 J/m²"}}}, "known_limit": "The work to part is the strained film's, while the metal's surface energy is the unstrained one. The contact angle, the cap on the work of adhesion and any interface energy therefore mix the two, and may be biased where the strain changes the film's area by over 5%, as it does in this cell. The size of that bias wasn't calculated.", "work_of_adhesion_J_per_m2": 3.58, "work_to_part_J_per_m2": 3.58, "work_to_part_before_sides_relax_J_per_m2": 4.39, "work_to_part_by_PET_MAD_J_per_m2": 2.49, "given_back_as_sides_relax_J_per_m2": {"film": 0.41, "ceramic": 0.4}, "contact_angle_degrees": 84, "metal_surface_energy_J_per_m2": 3.24, "ceramic_surface_energy_mean_of_both_faces_J_per_m2": 1.71, "first_layer_above_highest_ceramic_atom_angstrom": 1.68, "first_layer_to_nearest_ceramic_atom": {"Ru–C": {"least_angstrom": 1.99, "mean_angstrom": 2.25, "film_atoms": 15, "film_atoms_near_the_least": 11, "near_means_within_angstrom": 0.35}, "Ru–V": {"least_angstrom": 2.44, "mean_angstrom": 2.6, "film_atoms": 15, "film_atoms_near_the_least": 15, "near_means_within_angstrom": 0.35}}, "in_the_top_angstrom_of_a_cell_of_the_bare_face": "1 C and 1 V", "area_angstrom2": 85.6, "film_principal_strains": [-0.0291, -0.0657], "angle_as_laid_between_film_shortest_in_plane_bond_and_face_shortest_repeat_degrees": 4.4, "k_mesh": [3, 3, 1], "structure_relaxed_by_PET_MAD": {"cell_angstrom": [[2.926, 8.779, 0.0], [-8.779, 2.926, 0.0], [0.0, 0.0, 26.011]], "elements": ["C", "C", "C", "C", "C", "C", "C", "C", "C", "C", "V", "V", "V", "V", "V", "V", "V", "V", "V", "V", "C", "C", "C", "C", "C", "C", "C", "C", "C", "C", "V", "V", "V", "V", "V", "V", "V", "V", "V", "V", "C", "C", "C", "C", "C", "C", "C", "C", "C", "C", "V", "V", "V", "V", "V", "V", "V", "V", "V", "V", "C", "C", "C", "C", "C", "C", "C", "C", "C", "C", "V", "V", "V", "V", "V", "V", "V", "V", "V", "V", "Ru", "Ru", "Ru", "Ru", "Ru", "Ru", "Ru", "Ru", "Ru", "Ru", "Ru", "Ru", "Ru", "Ru", "Ru", "Ru", "Ru", "Ru", "Ru", "Ru", "Ru", "Ru", "Ru", "Ru", "Ru", "Ru", "Ru", "Ru", "Ru", "Ru", "Ru", "Ru", "Ru", "Ru", "Ru", "Ru", "Ru", "Ru", "Ru", "Ru", "Ru", "Ru", "Ru", "Ru", "Ru", "Ru", "Ru", "Ru", "Ru", "Ru", "Ru", "Ru", "Ru", "Ru", "Ru", "Ru", "Ru", "Ru", "Ru", "Ru"], "positions_angstrom": [[-4.39, 4.389, 5.5], [-4.39, 7.315, 5.5], [-4.39, 10.241, 5.5], [-1.464, 4.389, 5.5], [-1.464, 7.315, 5.5], [-1.464, 10.241, 5.5], [-7.316, 4.389, 5.5], [1.462, 4.389, 5.5], [1.462, 7.315, 5.5], [-1.464, 1.463, 5.5], [-5.853, 2.926, 5.676], [-5.853, 5.852, 5.676], [-5.853, 8.778, 5.676], [-2.927, 2.926, 5.676], [-2.927, 5.852, 5.676], [-2.927, 8.778, 5.676], [2.926, 8.778, 5.676], [-0.0, 2.926, 5.676], [-0.0, 5.852, 5.676], [-0.0, 8.778, 5.676], [-5.852, 2.926, 7.616], [-5.852, 5.852, 7.616], [-5.852, 8.779, 7.616], [-2.926, 2.926, 7.616], [-2.926, 5.852, 7.616], [-2.926, 8.779, 7.616], [-0.0, 0.0, 7.616], [0.0, 2.926, 7.616], [0.0, 5.852, 7.616], [-0.0, 8.779, 7.616], [-4.389, 4.389, 7.616], [-4.389, 7.316, 7.616], [-4.389, 10.242, 7.616], [-1.463, 4.389, 7.616], [-1.463, 7.316, 7.616], [-4.389, 1.463, 7.616], [-7.316, 4.389, 7.616], [1.463, 4.389, 7.616], [1.463, 7.316, 7.616], [-1.463, 1.463, 7.616], [-4.382, 4.402, 9.666], [-4.39, 7.305, 9.662], [-4.39, 10.234, 9.68], [-1.464, 4.403, 9.704], [-1.472, 7.302, 9.646], [-4.387, 1.448, 9.674], [-7.312, 4.404, 9.663], [1.46, 4.387, 9.703], [1.466, 7.304, 9.689], [-1.468, 1.457, 9.685], [-5.853, 2.947, 9.651], [-5.834, 5.866, 9.627], [-5.856, 8.753, 9.691], [-2.908, 2.942, 9.689], [-2.933, 5.854, 9.571], [-2.938, 8.753, 9.65], [-0.017, 0.016, 9.677], [0.01, 2.936, 9.692], [-0.015, 5.852, 9.703], [-0.011, 8.756, 9.664], [-5.836, 2.932, 11.72], [-5.82, 5.855, 12.149], [-5.836, 8.802, 11.971], [-2.936, 2.922, 11.718], [-2.928, 5.866, 12.39], [-2.941, 8.792, 12.004], [2.954, 8.799, 11.779], [-0.016, 2.922, 11.875], [0.012, 5.858, 12.068], [-0.018, 8.755, 12.043], [-4.407, 4.33, 11.631], [-4.399, 7.318, 11.61], [-4.381, 10.299, 11.631], [-1.446, 4.344, 11.691], [-1.524, 7.335, 11.577], [-1.472, 10.266, 11.627], [-7.267, 4.395, 11.635], [1.474, 4.378, 11.684], [1.486, 7.328, 11.637], [-1.436, 1.457, 11.676], [-2.968, 7.541, 13.776], [-4.171, 9.809, 14.195], [-6.675, 10.004, 14.212], [-9.125, 10.212, 13.702], [-2.828, 11.926, 13.772], [-5.4, 12.126, 13.764], [-7.921, 12.356, 14.13], [-1.636, 9.639, 14.165], [-1.46, 14.188, 13.925], [-4.005, 14.339, 14.009], [-6.507, 14.522, 13.948], [-0.248, 11.784, 13.716], [-2.666, 16.516, 13.799], [-5.177, 16.698, 14.13], [-7.693, 16.919, 14.121], [-1.683, 8.117, 16.2], [-2.844, 10.509, 16.214], [-5.377, 10.699, 16.241], [-7.936, 10.872, 16.224], [-1.495, 12.639, 16.03], [-4.024, 12.818, 16.105], [-6.545, 13.025, 16.156], [-9.091, 13.236, 16.204], [-0.151, 14.792, 16.206], [-2.671, 14.973, 16.169], [-5.208, 15.16, 16.17], [-7.747, 15.358, 16.133], [-4.219, 8.304, 16.208], [-6.753, 8.516, 16.23], [-6.381, 17.535, 16.233], [-3.004, 7.486, 18.383], [-4.175, 9.827, 18.383], [-6.711, 10.022, 18.383], [-9.247, 10.217, 18.383], [-2.809, 11.973, 18.383], [-5.345, 12.168, 18.383], [-7.881, 12.363, 18.383], [-1.639, 9.632, 18.383], [-1.444, 14.119, 18.383], [-3.98, 14.314, 18.383], [-6.516, 14.509, 18.383], [-0.273, 11.778, 18.383], [-2.614, 16.46, 18.383], [-5.15, 16.655, 18.383], [-7.686, 16.85, 18.383], [-1.704, 8.136, 20.511], [-2.874, 10.477, 20.511], [-5.41, 10.672, 20.511], [-7.946, 10.868, 20.511], [-1.509, 12.623, 20.511], [-4.045, 12.818, 20.511], [-6.581, 13.014, 20.511], [-9.117, 13.209, 20.511], [-0.143, 14.769, 20.511], [-2.679, 14.964, 20.511], [-5.215, 15.159, 20.511], [-7.751, 15.354, 20.511], [-4.24, 8.332, 20.511], [-6.776, 8.527, 20.511], [-6.386, 17.5, 20.511]]}, "structure_relaxed_by_DFT": {"cell_angstrom": [[2.926, 8.779, 0.0], [-8.779, 2.926, 0.0], [0.0, 0.0, 26.011]], "elements": ["C", "C", "C", "C", "C", "C", "C", "C", "C", "C", "V", "V", "V", "V", "V", "V", "V", "V", "V", "V", "C", "C", "C", "C", "C", "C", "C", "C", "C", "C", "V", "V", "V", "V", "V", "V", "V", "V", "V", "V", "C", "C", "C", "C", "C", "C", "C", "C", "C", "C", "V", "V", "V", "V", "V", "V", "V", "V", "V", "V", "C", "C", "C", "C", "C", "C", "C", "C", "C", "C", "V", "V", "V", "V", "V", "V", "V", "V", "V", "V", "Ru", "Ru", "Ru", "Ru", "Ru", "Ru", "Ru", "Ru", "Ru", "Ru", "Ru", "Ru", "Ru", "Ru", "Ru", "Ru", "Ru", "Ru", "Ru", "Ru", "Ru", "Ru", "Ru", "Ru", "Ru", "Ru", "Ru", "Ru", "Ru", "Ru", "Ru", "Ru", "Ru", "Ru", "Ru", "Ru", "Ru", "Ru", "Ru", "Ru", "Ru", "Ru", "Ru", "Ru", "Ru", "Ru", "Ru", "Ru", "Ru", "Ru", "Ru", "Ru", "Ru", "Ru", "Ru", "Ru", "Ru", "Ru", "Ru", "Ru"], "positions_angstrom": [[-4.39, 4.389, 5.5], [-4.39, 7.315, 5.5], [-4.39, 10.241, 5.5], [-1.464, 4.389, 5.5], [-1.464, 7.315, 5.5], [-1.464, 10.241, 5.5], [-7.316, 4.389, 5.5], [1.462, 4.389, 5.5], [1.462, 7.315, 5.5], [-1.464, 1.463, 5.5], [-5.853, 2.926, 5.676], [-5.853, 5.852, 5.676], [-5.853, 8.778, 5.676], [-2.927, 2.926, 5.676], [-2.927, 5.852, 5.676], [-2.927, 8.778, 5.676], [2.926, 8.778, 5.676], [-0.0, 2.926, 5.676], [-0.0, 5.852, 5.676], [-0.0, 8.778, 5.676], [-5.852, 2.926, 7.616], [-5.852, 5.852, 7.616], [-5.852, 8.779, 7.616], [-2.926, 2.926, 7.616], [-2.926, 5.852, 7.616], [-2.926, 8.779, 7.616], [0.0, 0.0, 7.616], [0.0, 2.926, 7.616], [0.0, 5.852, 7.616], [0.0, 8.779, 7.616], [-4.389, 4.389, 7.616], [-4.389, 7.316, 7.616], [-4.389, 10.242, 7.616], [-1.463, 4.389, 7.616], [-1.463, 7.316, 7.616], [-4.389, 1.463, 7.616], [-7.316, 4.389, 7.616], [1.463, 4.389, 7.616], [1.463, 7.316, 7.616], [-1.463, 1.463, 7.616], [-4.385, 4.405, 9.665], [-4.391, 7.32, 9.687], [-4.392, 10.238, 9.684], [-1.461, 4.4, 9.701], [-1.47, 7.317, 9.674], [-4.393, 1.451, 9.671], [-7.313, 4.402, 9.666], [1.463, 4.399, 9.709], [1.459, 7.311, 9.7], [-1.469, 1.458, 9.683], [-5.856, 2.932, 9.634], [-5.836, 5.874, 9.624], [-5.861, 8.77, 9.657], [-2.918, 2.938, 9.648], [-2.922, 5.854, 9.587], [-2.946, 8.774, 9.62], [-0.017, 0.008, 9.64], [0.008, 2.937, 9.637], [-0.003, 5.855, 9.662], [-0.011, 8.77, 9.615], [-5.84, 2.939, 11.695], [-5.84, 5.84, 12.02], [-5.848, 8.801, 11.992], [-2.949, 2.922, 11.705], [-2.933, 5.85, 12.235], [-2.94, 8.81, 12.072], [2.95, 8.809, 11.771], [-0.039, 2.913, 11.808], [-0.003, 5.864, 12.005], [-0.022, 8.772, 12.024], [-4.396, 4.358, 11.621], [-4.388, 7.307, 11.639], [-4.41, 10.303, 11.637], [-1.44, 4.346, 11.676], [-1.508, 7.342, 11.608], [-1.468, 10.265, 11.623], [-7.289, 4.411, 11.626], [1.471, 4.367, 11.687], [1.453, 7.346, 11.655], [-1.463, 1.453, 11.66], [-2.962, 7.464, 13.788], [-4.132, 9.746, 14.112], [-6.638, 9.93, 14.127], [-9.104, 10.144, 13.738], [-2.801, 11.889, 13.686], [-5.374, 12.078, 13.753], [-7.895, 12.3, 14.061], [-1.612, 9.566, 14.08], [-1.443, 14.131, 13.934], [-3.974, 14.281, 13.98], [-6.48, 14.476, 13.861], [-0.234, 11.743, 13.686], [-2.66, 16.44, 13.79], [-5.172, 16.64, 14.07], [-7.697, 16.857, 14.067], [-1.662, 8.086, 16.184], [-2.822, 10.456, 16.142], [-5.351, 10.641, 16.178], [-7.902, 10.819, 16.176], [-1.483, 12.601, 16.09], [-4.016, 12.782, 16.13], [-6.54, 12.984, 16.126], [-9.076, 13.19, 16.131], [-0.132, 14.758, 16.168], [-2.652, 14.928, 16.14], [-5.19, 15.112, 16.124], [-7.726, 15.317, 16.113], [-4.204, 8.272, 16.182], [-6.748, 8.478, 16.191], [-6.376, 17.494, 16.183], [-2.988, 7.446, 18.32], [-4.159, 9.787, 18.32], [-6.695, 9.982, 18.32], [-9.231, 10.177, 18.32], [-2.793, 11.933, 18.32], [-5.329, 12.128, 18.32], [-7.865, 12.323, 18.32], [-1.623, 9.592, 18.32], [-1.428, 14.078, 18.32], [-3.964, 14.274, 18.32], [-6.5, 14.469, 18.32], [-0.257, 11.738, 18.32], [-2.598, 16.42, 18.32], [-5.134, 16.615, 18.32], [-7.67, 16.81, 18.32], [-1.688, 8.096, 20.448], [-2.858, 10.437, 20.448], [-5.394, 10.632, 20.448], [-7.93, 10.827, 20.448], [-1.493, 12.583, 20.448], [-4.029, 12.778, 20.448], [-6.565, 12.973, 20.448], [-9.101, 13.168, 20.448], [-0.127, 14.729, 20.448], [-2.663, 14.924, 20.448], [-5.199, 15.119, 20.448], [-7.735, 15.314, 20.448], [-4.224, 8.291, 20.448], [-6.76, 8.486, 20.448], [-6.37, 17.46, 20.448]]}, "notes_on_the_results": {"warnings": ["The ceramic's top, from which the height is taken, is at its highest C, and 0.44 Å above the bare face's. Of the atoms in its outer 1 Å, 6 of 10 C have risen by 0.20 to 0.45 Å. The rest have kept their heights within 0.1 Å.", "The ceramic itself would cleave for less than the work of adhesion, at 3.42 J/m²."]}, "run_times": ["search of a film's placings with PET-MAD (140 atoms): 88 s on 16 vCPUs (Intel Xeon).", "r²SCAN+rVV10 relaxation of a slab, 5 runs (60 to 140 atoms): 52 to 553 s each on 16 vCPUs (AMD EPYC)."]}